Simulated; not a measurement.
{"formula": "Mg4Ta2O9", "space_group": "P-3c1", "property": "point defect", "of": {"defect": "interstitial O"}, "method": {"name": "r²SCAN supercell at one k-point, searched from several starting structures in PBEsol, relaxed in VASP, given its energies by single points in our DFT code, corrected for its size, and set against HSE06's band edges", "program": "VASP 6.6.1 for the supercells' structures, with our DFT code for their energies, our DFT code for the band edges and the permittivity, and pydefect 0.10.1 for the correction", "known_error": "This sort of defect wasn't checked systematically, but donors' levels deeper than 0.1 eV were 0.4 eV from measured ones on average, and anion vacancies' 0.6 eV; formation energies were 0.5 eV off for Schottky and Frenkel pairs, nearly all in halides, and a like calculation of neutral oxygen vacancies was 0.8 eV off. All those tests but the oxygen vacancies' had VASP's energies for the supercells, and not our DFT code's. The cells weren't relaxed again in our DFT code, which would usually change the energies only slightly."}, "notes": ["Charges from +4 to −2 were calculated, in a supercell of 120 atoms whose images lie 10.3 Å apart. There, at one mean-value k-point, away from Γ, VASP relaxed 47 defect structures with PBEsol, and then, with r²SCAN, the best at each charge that the defect held. A relaxation stops, often at its first step in the second functional, once it is predicted to gain under 4 meV more in the first or 8 meV in the second, and that gain is counted. One that runs out of steps may have up to 50 meV left. The size correction (after Kumagai and Oba) uses a static permittivity of 11.4 to 12.9 by axis.", "The remaining notes are on the crystal's structure and ground state.", "In a wide-gap oxide of Ti, V, Nb, Ta, Mo or W, the gap in r²SCAN is typically 0 to 15% below the measured edge of absorption, by our tests."], "caution": "Some of these results are doubtful; see the notes after them.", "values": {"host_band_gap_eV": 5.95, "stable_charges": [2, 1, 0, -2], "further_charges_may_be_stable": true, "transition_levels": [{"charges": "+2/+1", "above_valence_band_eV": 0.53, "below_conduction_band_eV": 5.43}, {"charges": "+1/0", "above_valence_band_eV": 1.12, "below_conduction_band_eV": 4.83}, {"charges": "0/-2", "above_valence_band_eV": 3.12, "below_conduction_band_eV": 2.84}], "formation_energy_with_fermi_level_at_valence_band_top_eV": {"+3": 1.39, "+2": 1.21, "+1": 1.73, "0": 2.85, "-2": 9.08}, "formation_energy_with_fermi_level_in_mid_gap_eV": 2.85, "growth_for_these_energies": {"favours_the_defect": "most", "chemical_potentials_from_elements_at_0_K_eV": {"O": -1.1}, "in_equilibrium_with": ["O₂ gas at 1000 K and 1 bar"]}, "opposite_growth": {"chemical_potentials_from_elements_at_0_K_eV": {"O": -4.54}, "in_equilibrium_with": ["elemental Ta", "solid MgO from the Materials Project"], "adds_to_formation_energy_eV": 3.44}, "unpaired_electrons": {"+2": null, "+1": 1, "0": 0, "-2": 0}}, "structure": {"cell": {"a": 5.156, "c": 14.03}, "sites": [["Mg", "4d", "1/3", "2/3", 0.0162], ["Mg", "4d", "1/3", "2/3", 0.3094], ["Ta", "4c", 0, 0, 0.1426], ["O", "6f", 0.2885, 0, 0.25], ["O", "12g", 0.0287, 0.3467, 0.9153]], "relaxed_in": "r²SCAN", "starting_structure": "a measured one from the Crystallography Open Database"}, "ground_state": {"method": "r²SCAN", "program": "our DFT code", "energy_above_hull_meV_per_atom": 0, "magnetic_order": "none"}, "notes_on_the_results": {"notes": ["Aligned by the mean electrostatic potential, HSE06's valence-band top lies 0.79 eV below r²SCAN's, and its conduction-band bottom 0.33 eV above r²SCAN's, whose gap is 4.83 eV with the supercell's settings. These values leave out spin–orbit coupling, which narrows the ground state's gap by 0.06 eV. Unless it is said below, a deep level stays put while those edges move, so its depth changes by that edge's shift.", "The formation energies and levels are from single points in our DFT code with r²SCAN, at the same k-point, on the structures that VASP relaxed: the perfect cell's and the defect's at charges of +4, +3, +2, +1, 0, −1 and −2, and also as the trapped hole distorts it. The elements' energies are our DFT code's too, as the chemical potentials are. The structures, the spins, the orbitals that decide which states count and the relaxation that follows a capture are VASP's. So are r²SCAN's own gap and band edges above, and the energy by which the perfect crystal traps a carrier, which therefore compares only roughly with the energies here.", "With r²SCAN, VASP also ran the states that are stable or nearly so in a larger supercell, of 270 atoms whose images lie 15.5 Å apart, but not every run there finished and came to rest. So they all keep the first cell's energies.", "The level (0/−2) takes more than one electron at once, but there the charge −1 lies 0.05 eV higher with its hole self-trapped (and its self-interaction taken out), so near that a negative U isn't shown.", "At a charge of −2, it has 2 Ta at 1.98 to 2.04 Å, 2 Mg at 2.19 to 2.23 Å and 3 O at 2.29 to 2.35 Å, and one O atom has moved 1.0 Å away from it. At a charge of 0, it has 1 O at 1.52 Å, and one O atom has moved 0.8 Å away from it. At a charge of +1, with one unpaired electron and 83% of the atoms' spin on three O, it has 1 O at 1.40 Å, and one O atom has moved 0.8 Å away from it. At a charge of +2, it has 2 O at 1.47 to 1.50 Å.", "From its element at 0 K, whatever else that would form, it costs 1.10 eV less.", "The following capture's numbers are only for information, and aren't settled, since one of its two states is never stable. At a charge of −1 the defect can capture an electron from the conduction-band bottom, which frees 2.89 eV. The atoms then move, by 3.9 amu^½ Å in mass-weighted distance, and give 1.53 eV to phonons, so the emission peaks at 1.35 eV. Of that relaxation, 0.35 eV is the correction for the cell's size, mostly for the ions' polarisation beyond it. The motion and its forces are only those within the cell. By the forces that set off that motion, the phonons' mean energy is 66 meV, and so the Huang–Rhys factor is 23. That makes the band 0.75 eV wide at half its height in the cold, and 0.81 eV at 300 K. The two states' parabolas cross 0.30 eV up, which is the classical barrier to capture without light. Any error in HSE06's gap passes into these energies. This capture is at the level (−1/−2), 3.07 eV above the valence-band top and 2.89 eV below the conduction-band bottom. That isn't among the levels above, since the state at a charge of −1 misses being stable by 0.05 eV where it comes nearest. In that state the hole traps itself. It is shared by two O, which close from 2.29 to 2.05 Å and hold 43% and 34% of its orbital.", "At a charge of +2 at least one starting structure didn't settle, or rearranged the whole cell, and is left out. The spin isn't settled, since with two unpaired electrons the charge of +2 lies only about 0.10 eV higher than with none.", "With the Fermi level at the valence-band top, the formation energy is 6.02 eV at a charge of −1. By these runs that charge is never stable.", "O₂ is taken as no richer than at 1000 K and 1 bar, and all else is at 0 K. With the Fermi level less than 1.41 eV below the conduction-band bottom its energy is below zero, so it would form until it had pushed the Fermi level back.", "At a charge of +3, where it isn't stable, the last carriers may be the band's own, which only so small a cell holds near the defect. The level (+2/+1) lies inside r²SCAN's own valence band, and would leave the gap if it moved with that edge to HSE06's. By this method, the last hole at a charge of +2 is bound hardly more deeply, if at all, than one that traps itself in the perfect crystal, which gains 0.86 eV with its self-interaction avoided. So it may belong or pass to the host, and that charge may not be stable. Each charge's spin was chosen at a k-point that splits degenerate levels, and in PBEsol unless another came close there, so a higher one may be the true one. Only its likeliest places were calculated, so a lower one may have been missed. Only the nearest neighbours are listed, so longer bonds may be left out. In such a compound of Ta, HSE06's gap may be too wide as well as too narrow, and the levels' depths err with it. The edges' error also passes into the formation energies of charged states, and of those with a shallow or localised carrier."]}, "run_times": {"this_property": ["Our DFT code, HSE06 single point with band energies (30 atoms, 36 k-points, bands at 3 k-points): 1.7 min on 16 vCPUs (AMD EPYC).", "Our DFT code, r²SCAN single point with band energies (30 atoms, 72 k-points, bands at 4 k-points): 19 s on 4 vCPUs (Intel Xeon 6975P-C).", "Our DFT code, r²SCAN DFPT Γ-point phonons, permittivity and Born charges with their ground state (30 atoms, 36 k-points, further k-points of its own for the field's response): 61 s on 16 vCPUs (AMD EPYC).", "pydefect, finite-size charge corrections, 57 runs: 2 to 15 s each on 4 vCPUs, summing to 3.2 min.", "Our DFT code, r²SCAN single point, 9 runs (1 k-point): from 22 s (120 atoms) to 1.7 min (121 atoms, spin-polarised, charged cell) on 4 vCPUs (Intel Xeon), summing to 8.6 min.", "Our DFT code, r²SCAN single point with band energies (30 atoms, 72 k-points, bands at 14 k-points): 18 s on 4 vCPUs (Intel Xeon).", "Its runs, timed or not, include those on the perfect crystal, and any on an element, but not those behind its hull of competing phases."]}}